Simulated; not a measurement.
{"formula": "Cr7C3", "space_group": "Pnma", "property": "relaxed structure and ground state", "method": {"name": "MS2", "program": "VASP 6.6.1", "in_general": "The crystal is relaxed with density functional theory in VASP, a plane-wave PAW code, using MS2, a meta-GGA functional, with spin. DFT starts from a learned potential's guess (PET-MAD or PET-OMat) where that lies near the starting structure, and from the starting structure too where the guess goes far. A few collinear magnetic orders are tried wherever a moment survives, and the relaxation keeps the starting symmetry unless such an order lowers it. All this is at 0 K, for perfectly ordered crystals, without zero-point energy, spin–orbit coupling, a Hubbard U or long-range dispersion forces. VASP gives the energies, forces and stresses, and our own optimiser moves the atoms and the cell, with the stress corrected for the finite cutoff. In our tests, runs on one structure settled in states up to 0.17 eV per atom apart, and volumes were up to 8% too small.", "caveats": ["In our tests on magnetic metals, MS2's runs in VASP on one structure settled in states up to 0.17 eV per atom apart."]}, "structure": {"cell": {"a": 4.479, "b": 6.92, "c": 11.932}, "sites": [["Cr", "4c", 0.0538, 0.25, 0.127], ["Cr", "4c", 0.248, 0.25, 0.7047], ["Cr", "4c", 0.2647, 0.25, 0.9163], ["Cr", "8d", 0.053, 0.0649, 0.3109], ["Cr", "8d", 0.2525, 0.0641, 0.519], ["C", "4c", 0.4662, 0.25, 0.064], ["C", "8d", 0.036, 0.0328, 0.8458]], "relaxed_in": "MS2", "starting_structure": "a measured one from the Crystallography Open Database", "before_relaxation": {"space_group": "Pnma", "cell": {"a": 4.526, "b": 7.01, "c": 12.142}, "sites": [["Cr", "4c", 0.057, 0.25, 0.126], ["Cr", "4c", 0.25, 0.25, 0.706], ["Cr", "4c", 0.261, 0.25, 0.916], ["Cr", "8d", 0.056, 0.064, 0.311], ["Cr", "8d", 0.25, 0.065, 0.521], ["C", "4c", 0.459, 0.25, 0.062], ["C", "8d", 0.028, 0.029, 0.842]]}}, "values": {"volume_Å3_per_atom": 9.25, "density_g_per_cm3": 7.18, "formation_energy_eV_per_atom": 0.081, "band_gap_eV": 0.0, "magnetic_order": "antiferromagnetic", "net_spin_moment_μB_per_formula_unit": 0.0, "largest_atomic_spin_moment_μB": 0.53}, "measured": ["Measured at an unlisted temperature: a = 4.526 Å, b = 7.010 Å and c = 12.142 Å (Annales de Chimie (Paris) 5, 461, 1970; COD 1009019). The relaxed volume is 4.0% smaller. In the measured cell, the relaxed fractional coordinates put every atom within 0.07 Å of its measured place."], "notes_on_the_results": {"notes": ["Relaxed Cr₇C₃: space group Pnma, 40 atoms in the primitive cell, 9.25 Å³ per atom, 7.18 g/cm³", "Neighbours: Cr1 and Cr4 have 3 C at 1.99 to 2.03 Å and 11 Cr at 2.54 to 2.69 Å. Cr2 and Cr5 have 4 C (2 at 2.06 to 2.07 and 2 at 2.37 to 2.45 Å, the nearest two 93 to 145° apart) and 11 Cr at 2.43 to 2.74 Å. Cr3 has 3 C (1 at 1.98 and 2 at 2.00 Å) and 12 Cr at 2.50 to 2.74 Å. C1 and C2 have 8 Cr (6 at 1.98 to 2.07 and 2 at 2.37 to 2.45 Å).", "Formation energy: 0.081 eV per atom, from antiferromagnetic bcc Cr (space group Im-3m) and graphite (space group P6_3/mmc).", "Magnetism: antiferromagnetic, with no net moment. Spins are parallel out to 2.47 Å, and opposed in all of the Cr2–Cr2 pairs at 2.49 Å and in all of the Cr3–Cr5 pairs at 2.50 Å. The moments within atomic spheres, whose radii are about 0.4 of each atom's shortest bond and so grow with it, are Cr2 ±0.49, Cr3 ±0.53, Cr4 ±0.05, Cr5 ±0.44 μB. DFT often gives a metal weak moments that the real one lacks, so these may not be real.", "This is the lowest state found from ten collinear starts (one more did not converge). On the structure relaxed from parallel spins, rougher runs with fewer k-points give the states these energies in meV per magnetic atom, by the share of pairs that are opposed: none of Cr5–Cr5 at 2.44 Å, all of Cr2–Cr2 at 2.47 Å, all of Cr3–Cr5 at 2.49 Å and all of Cr1–Cr5 at 2.56 Å, −3.1; half of Cr5–Cr5 at 2.44 Å, all of Cr2–Cr2 at 2.47 Å, half of Cr1–Cr4 at 2.54 Å and all of Cr1–Cr5 at 2.56 Å, −0.4; parallel on Cr2 and Cr5 with Cr3 opposed (0.2 μB on only 3/7 of the Cr), 0; all of Cr5–Cr5 at 2.44 Å and none of Cr2–Cr2 at 2.47 Å (0.2 μB on only 3/7 of the Cr), +2.2. The order that ends lowest has none of Cr5–Cr5 at 2.44 Å, all of Cr2–Cr2 at 2.47 Å and all of Cr3–Cr5 at 2.49 Å opposed. With each relaxed and with the full k-points, this state lies 5.0 meV per magnetic atom below the state whose large Cr spins are parallel. The list leaves out further states, from +1.3 up. The atoms that count as magnetic here are 4/7 of the Cr.", "Band gap (MS2): none, so it is a metal. The density of states at the Fermi level, averaged over about 0.1 eV, is 0.65 per eV per atom."]}, "run_times": {"this_calculation": ["The learned potential PET-OMat, first guess at the structure, which DFT may not use (40 atoms): 16 s on 4 vCPUs (AMD EPYC).", "VASP, MS2 single point, 13 runs (40 atoms): from 27 min (72 k-points, light settings) to 4.7 h (72 k-points, spin-polarised, light settings) on 16 vCPUs, summing to 25 h.", "VASP, MS2 single point, 5 runs (spin-polarised): from 1.9 h (40 atoms, 120 k-points) to 8.5 h (80 atoms, 81 k-points) on 32 vCPUs, summing to 24 h.", "The learned potential PET-OMat, finite-difference Hessian to precondition DFT's relaxation, 4 runs: from 9 s to 21 s (both of those: 40 atoms) on 4 vCPUs (AMD EPYC), summing to 60 s.", "VASP, MS2 relaxation, 2 runs (40 atoms, 60 k-points, spin-polarised, 5 steps): 2.6 to 3.5 h each on 32 vCPUs.", "VASP, MS2 relaxation (40 atoms, 60 k-points, 6 steps): 83 min on 16 vCPUs (Intel Xeon).", "VASP, MS2 single point, unfinished (40 atoms, 60 k-points, spin-polarised, light settings): 6.0 h on 16 vCPUs (AMD EPYC).", "VASP, MS2 relaxation, unfinished (80 atoms, 32 k-points, spin-polarised): 5.0 h on 32 vCPUs (AMD EPYC).", "VASP, MS2 single point with band energies (40 atoms, 120 k-points, bands at 119 k-points, spin-polarised): 3.3 h on 32 vCPUs (Intel Xeon).", "Together these used 1730 vCPU-hours."]}}